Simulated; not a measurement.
{"property": "adsorption energy", "adsorbate": "YCp3", "adsorbate_name": "tris(cyclopentadienyl)yttrium", "adsorbate_formula": "C15H15Y", "surface": "bare Cu(111)", "series": ["Adsorption of compounds of Y on bare Cu(111), changing the ligands", "Adsorption of the compounds MCp3 on bare Cu(111), changing the central atom M", "Adsorption of YCp3 on the metals, nitrides and oxides that meet in selective deposition, changing the surface"], "definition": "The energy of the slab with one adsorbate, less those of the relaxed clean slab and the free adsorbate, so that a negative one means binding. It has no zero-point, thermal or spin–orbit term.", "method": "Plane-wave PAW DFT, with a dipole correction and Gaussian smearing of 0.2 eV, extrapolated to none. r²SCAN+rVV10 relaxed the slabs at a cutoff of 570 eV with a shifted 2×2 mesh, and their energies are single points with a shifted 4×4 mesh. rev-vdW-DF2 and vdW-DF2 each relaxed the lowest structure and its references again, with no search of its own (so a looser form may be lower in it) and with the slab scaled to its own lattice, at 510 eV (570 for vdW-DF2). The free adsorbate is in a box, at Γ with 0.01 eV of smearing, relaxed from a conformer that the learned potential OrbMol chose. The DFT code's cutoffs are the middle of a smooth edge, and its single points have its search for lower electronic states. The slab's runs have no spin.", "slab": "The slab was cut from the bulk crystal, with 4 atomic layers. The lowest 2 are held at the bulk's places. Its cell has 64 Cu, and one adsorbate on one side, which is 1.14 per nm².", "search": "The learned potential PET-MAD with D3 and another learned potential proposed poses from 240 starts and 48 further moves. DFT took a few steps in 14 trials, and went on to relax 4. The search was for the whole molecule, and didn't look for its reactions, whose products may lie much lower. A further search with PET-MAD, from 80 more starts, let the molecule's ligands slip on its metal, and DFT's trials include its best whole poses. Starts were put in contact, so a barrier may lie between the gas and a structure here.", "known_errors": "Against 16 measured energies of NH₃ and small organic molecules on Cu, Ag, Au and Pt, r²SCAN+rVV10 failed our check. It missed them by 0.22 eV on average (31% of their mean), always binding too strongly, and changes between like cases by 0.22 eV (42%). The other methods' errors in the energies were 11% in rev-vdW-DF2, 34% in vdW-DF2 and 55% in RPBE (4 cases). None of those adsorbates had Y. Against the RPA on its own structures, on Cu, Ru, Mo and TiN, r²SCAN+rVV10 bound molecules more strongly by 0.42 eV on average (44%, in 38 cases), and atoms and radicals by 0.45 eV (12%, in 17). rev-vdW-DF2 did so by 21% and 13%. In 70 random cases, two searches that were at least as thorough as this one differed by over 0.05 eV in five (by up to 1.2 eV, or about 50%), and in a sixth only one of them found a minimum with the molecule whole. So a lower structure is missed in a few per cent or more. In 25 cases, 1.3 to 2 times the area moved the energy by 0.02 eV on average (1%), and 0.19 at most. On ten metallic faces two more held layers moved CO's and O's energies by 0.06 eV on average (2%), and by 0.13 at most.", "adsorption_energy_eV": {"r²SCAN+rVV10": -1.07, "rev-vdW-DF2": -0.82, "vdW-DF2": -0.59}, "agreement": "The 3 functionals agree on the sign. They span 0.48 eV, or 45% of r²SCAN+rVV10's value.", "log10_of_the_desorption_rate_per_s": {"about": "Only an estimate, which takes the binding energy for the barrier. Its prefactor of 1e16 per second is assumed, and could be off by two or three powers of ten. Each 0.1 eV of error in the energy is about another, and r²SCAN+rVV10 mostly binds too strongly, so the true rate is probably higher, and may lie outside the range. A reaction may come first.", "150 °C": {"r²SCAN+rVV10": 3, "range_over_the_functionals": [3, 9]}, "300 °C": {"r²SCAN+rVV10": 7, "range_over_the_functionals": [7, 11]}}, "in_r²SCAN+rVV10": {"geometry": {"about": "A bond here is a distance within 0.4 Å of the sum of two covalent radii, or 0.3 Å with H, and a partial one within about 0.7 Å.", "binding": "Its C is near enough to the surface's Cu for a long or partial bond.", "bonds_to_the_surface": {"adsorbate C (which had bonds to 2 C, 1 H and 1 Y) to surface Cu": {"ang": [2.58], "bond_index_ICOBI": [0.04]}}, "height_of_its_lowest_C_over_the_outermost_Cu_ang": 2.55, "its_most_changed_bonds_free_and_adsorbed_ang": {"Y–C": [[2.719, 2.68], [2.719, 2.757], [2.681, 2.715], [2.663, 2.696]]}, "largest_move_in_the_slab_but_for_H_ang": {"Cu": 0.04}, "shortest_distance_to_its_periodic_images_ang": 3.74}, "parts_of_the_energy_eV": {"straining_the_slab": 0.03, "straining_the_adsorbate": 0.03, "between_its_periodic_images_without_the_slab": -0.05, "joining_the_two_in_those_shapes": -1.08}, "rVV10's_term_within_the_whole_eV": -0.71, "bader_charges_e": {"net_on_the_adsorbate's_atoms": 0.07, "at_its_closest_bonds_before_and_after": {"adsorbate C (which had bonds to 2 C, 1 H and 1 Y)": [-0.17, -0.21], "surface Cu": [-0.03, 0.05]}}, "dipole_of_the_free_adsorbate_debye": 0.02, "work_function_clean_and_covered_eV": [4.93, 3.44], "d_band_centre_of_the_clean_site_from_the_fermi_level_eV": {"Cu": -2.6}, "other_relaxed_structures": [{"binding": "No atom of it is within bonding distance of the surface, and it has no ordinary hydrogen bond.", "energy_from_the_same_zero_eV": -0.98}], "structure": {"about": "In Å, from the slab's nearest atom, with z along the outward normal.", "cell_ang": [[10.07, 0.0, 0.0], [-5.035, 8.721, 0.0], [0.0, 0.0, 27.0]], "adsorbate": ["Y 0.03 -1.45 4.99", "C 1.12 -2.81 6.97", "C 1.79 -1.56 6.95", "C 2.58 -1.51 5.78", "C 2.42 -2.73 5.09", "C 1.50 -3.52 5.81", "H 0.45 -3.16 7.74", "H 1.72 -0.79 7.70", "H 3.23 -0.70 5.48", "H 2.90 -3.01 4.16", "H 1.18 -4.52 5.54", "C -0.88 -2.29 2.57", "C 0.52 -2.55 2.58", "C 1.20 -1.31 2.56", "C 0.22 -0.27 2.55", "C -1.06 -0.88 2.52", "H -1.67 -3.03 2.60", "H 0.97 -3.53 2.62", "H 2.27 -1.17 2.59", "H 0.42 0.79 2.57", "H -2.00 -0.36 2.53", "C -1.87 0.39 5.28", "C -1.08 0.46 6.46", "C -1.30 -0.72 7.20", "C -2.18 -1.54 6.47", "C -2.54 -0.85 5.29", "H -1.94 1.15 4.52", "H -0.47 1.30 6.76", "H -0.85 -0.96 8.15", "H -2.55 -2.51 6.78", "H -3.23 -1.21 4.53"], "nearest_atoms_of_the_slab": ["Cu 0.00 0.00 0.00", "Cu -1.28 -2.23 0.00", "Cu -2.53 -0.02 -0.05", "Cu 1.29 -2.23 0.00", "Cu 2.54 -0.02 -0.05", "Cu 0.00 -4.41 -0.05", "Cu 1.26 2.16 -0.04", "Cu -2.53 -4.40 -0.04", "Cu 2.53 -4.40 -0.03", "Cu 3.79 -2.22 -0.03", "Cu -1.26 2.17 -0.03", "Cu -3.79 -2.22 -0.03"]}}, "as_the_other_functionals_relaxed_it": {"rev-vdW-DF2": {"lattice_longer_by_percent": 1.3, "distance_from_its_C_to_Cu_ang": 2.69}, "vdW-DF2": {"lattice_longer_by_percent": 5.4, "binding": "No atom of it is within bonding distance of the surface, and it has no ordinary hydrogen bond.", "distance_from_its_C_to_Cu_ang": 3.23}}, "orbital_levels_from_the_vacuum_eV": {"about": "An empty level within 1.2 eV of the vacuum is left out.", "r²SCAN+rVV10": {"free_adsorbate": {"highest_filled": -4.81, "lowest_empty": -2.02}}}, "runs_below": "They are those on the slab with its adsorbate, and any that ran out of memory. The references' had like inputs, and are left out with their warnings. The first steps were stopped after six on purpose, which the DFT code can call a failure.", "run_times": ["relaxations with a learned potential, and not DFT (95 atoms): 34 s on one shared H100.", "search for poses with the learned potential PET-MAD-S 1.6.0 and D3, 2 runs (95 atoms): 1,186 to 1,412 s each on 16 vCPUs (AMD EPYC).", "r²SCAN+rVV10 first steps from several poses in the DFT code, 4 runs (95 atoms): 599 to 1,209 s each on 8 vCPUs (AMD EPYC).", "r²SCAN+rVV10 relaxation, 4 runs (95 atoms): 64 to 675 s each on 8 vCPUs (AMD EPYC).", "r²SCAN+rVV10 single point, 2 runs (95 atoms): 387 to 779 s each on 16 vCPUs (AMD EPYC).", "rev-vdW-DF2 relaxation (95 atoms): 170 s on 8 vCPUs (AMD EPYC).", "rev-vdW-DF2 single point (95 atoms): 105 s on 16 vCPUs (AMD EPYC).", "vdW-DF2 relaxation (95 atoms): 542 s on 8 vCPUs (Intel Xeon).", "vdW-DF2 single point (95 atoms): 143 s on 16 vCPUs (AMD EPYC)."]}